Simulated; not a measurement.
{"formula": "Cs2Zn(SO4)2·6H2O", "space_group": "P2_1/c", "property": "electric field gradients and quadrupole couplings", "method": {"name": "r²SCAN", "program": "dft", "known_error": "In our tests on 74 crystals, 83 quadrupole couplings of various elements lay typically 10% from the measured ones, and within 25% four times in five, though small ones can be far off."}, "notes": ["The gradients are for atoms at rest. Vzz is the tensor's principal value of largest size. A coupling is the size of eQVzz/h, for the isotope's tabulated quadrupole moment Q (Stone, IAEA, INDC(NDS)-0833, 2021). A site's number counts its element's sites in the structure's order.", "Our tests had no ²H. Where water or a CH₃, NH₃ or NH₄ group turns, a measured coupling is an average, and can be far smaller.", "The remaining notes are on the crystal's structure and ground state.", "The gap in r²SCAN is typically 20 to 30% too narrow, by our tests."], "caution": "Some of these results are doubtful; see the notes after them.", "values": {"sites": {"Cs": {"Vzz_1e21_V_per_m2": 2.89, "asymmetry": 0.98, "isotope": "133Cs", "quadrupole_coupling_size_MHz": 0.239, "highest_NQR_line_MHz": 0.046}, "Zn": {"Vzz_1e21_V_per_m2": -2.86, "asymmetry": 0.69, "Vzz_axis": "towards a neighbouring O", "isotope": "67Zn", "quadrupole_coupling_size_MHz": 8.42, "highest_NQR_line_MHz": 2.35}, "H1": {"Vzz_1e21_V_per_m2": 3.31, "asymmetry": 0.11, "isotope": "2H", "quadrupole_coupling_size_MHz": 0.229, "highest_NQR_line_MHz": 0.178}, "H2": {"Vzz_1e21_V_per_m2": 3.31, "asymmetry": 0.12, "isotope": "2H", "quadrupole_coupling_size_MHz": 0.229, "highest_NQR_line_MHz": 0.178}, "H3": {"Vzz_1e21_V_per_m2": 3.44, "asymmetry": 0.12, "isotope": "2H", "quadrupole_coupling_size_MHz": 0.238, "highest_NQR_line_MHz": 0.185}, "H4": {"Vzz_1e21_V_per_m2": 3.22, "asymmetry": 0.13, "isotope": "2H", "quadrupole_coupling_size_MHz": 0.222, "highest_NQR_line_MHz": 0.174}, "H5": {"Vzz_1e21_V_per_m2": 3.27, "asymmetry": 0.12, "isotope": "2H", "quadrupole_coupling_size_MHz": 0.226, "highest_NQR_line_MHz": 0.176}, "H6": {"Vzz_1e21_V_per_m2": 3.39, "asymmetry": 0.12, "isotope": "2H", "quadrupole_coupling_size_MHz": 0.235, "highest_NQR_line_MHz": 0.183}, "S": {"Vzz_1e21_V_per_m2": -0.64, "asymmetry": 0.88, "isotope": "33S", "quadrupole_coupling_size_MHz": 1.07, "highest_NQR_line_MHz": 0.601}, "O1": {"Vzz_1e21_V_per_m2": -13.2, "asymmetry": 0.71, "isotope": "17O", "quadrupole_coupling_size_MHz": 8.17, "highest_NQR_line_MHz": 2.27}, "O2": {"Vzz_1e21_V_per_m2": 13.6, "asymmetry": 0.14, "isotope": "17O", "quadrupole_coupling_size_MHz": 8.44, "highest_NQR_line_MHz": 2.52}, "O3": {"Vzz_1e21_V_per_m2": -12.9, "asymmetry": 0.79, "isotope": "17O", "quadrupole_coupling_size_MHz": 7.98, "highest_NQR_line_MHz": 2.19}, "O4": {"Vzz_1e21_V_per_m2": 13.5, "asymmetry": 0.05, "isotope": "17O", "quadrupole_coupling_size_MHz": 8.37, "highest_NQR_line_MHz": 2.51}, "O5": {"Vzz_1e21_V_per_m2": -12.8, "asymmetry": 0.68, "isotope": "17O", "quadrupole_coupling_size_MHz": 7.95, "highest_NQR_line_MHz": 2.22}, "O6": {"Vzz_1e21_V_per_m2": 13.4, "asymmetry": 0.11, "isotope": "17O", "quadrupole_coupling_size_MHz": 8.29, "highest_NQR_line_MHz": 2.48}, "O7": {"Vzz_1e21_V_per_m2": 13.5, "asymmetry": 0.16, "isotope": "17O", "quadrupole_coupling_size_MHz": 8.38, "highest_NQR_line_MHz": 2.5}}}, "structure": {"cell": {"a": 6.368, "b": 12.782, "c": 9.282, "beta": 106.84}, "sites": [["Cs", "4e", 0.355, 0.1449, 0.629], ["Zn", "2a", 0, 0, 0], ["H", "4e", 0.0163, 0.6826, 0.653], ["H", "4e", 0.0741, 0.5961, 0.7775], ["H", "4e", 0.0876, 0.1295, 0.2352], ["H", "4e", 0.3085, 0.6392, 0.5235], ["H", "4e", 0.3178, 0.0992, 0.2091], ["H", "4e", 0.333, 0.5603, 0.4026], ["S", "4e", 0.2587, 0.6455, 0.1048], ["O", "4e", 0.0104, 0.1089, 0.8277], ["O", "4e", 0.0579, 0.6818, 0.1415], ["O", "4e", 0.1616, 0.1128, 0.1592], ["O", "4e", 0.1993, 0.5789, 0.969], ["O", "4e", 0.2941, 0.5645, 0.4972], ["O", "4e", 0.3867, 0.7373, 0.0813], ["O", "4e", 0.3971, 0.5832, 0.2332]], "relaxed_in": "r²SCAN", "starting_structure": "a calculated one from the Materials Project"}, "ground_state": {"method": "r²SCAN", "program": "dft", "energy_above_hull_meV_per_atom": 0, "magnetic_order": "none"}, "notes_on_the_results": {"notes": ["Where the asymmetry is near 1, Vzz's sign and axis say little."]}, "run_times": {"this_property": ["r²SCAN single point with electric field gradients (62 atoms, 63 k-points): 24 s on 16 vCPUs (AMD EPYC)."]}}